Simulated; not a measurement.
{"formula": "YOF", "space_group": "Pnma", "property": "relaxed structure and formation energy", "method": {"name": "r²SCAN", "program": "dft", "known_error": "On oxides and halides in our tests, it missed measured formation enthalpies by 0.07 eV per atom and volumes by 1% on average. Its competing phases and elements may have used one too. Put on one zero, their energies agreed within 0.13 meV per atom in nine of ten, but about one magnetic run in fifty ended in another state."}, "notes": ["A learned potential took the relaxation's first steps, and DFT finished it. No distortion of lower symmetry was looked for, except any that an order of spins or orbitals brings, so the crystal may be unstable against one.", "The hull is built from a list of measured and predicted phases of these elements, in the same method. Most of those were relaxed by a learned potential and then loosely by DFT, which in a few left the potential's cell as it was.", "In our tests the cohesive energies of 22 transition metals missed by 0.4 eV per atom on average, and a compound carries its elements' errors in proportion.", "The formation energy is relative to hcp Y (ferromagnetic in r²SCAN, unlike the real metal; the moments lower that metal by about 40 meV per Y atom), O₂ molecules and F₂ molecules.", "The gap in r²SCAN is typically 20 to 30% too narrow, by our tests."], "structure": {"cell": {"a": 7.617, "b": 3.798, "c": 5.41}, "sites": [["Y", "4c", 0.128, 0.25, 0.2118], ["O", "4c", 0.3605, 0.25, 0.4831], ["F", "4c", 0.3939, 0.25, 0.9834]], "relaxed_in": "r²SCAN", "before_relaxation": {"source": "a calculated one from the Open Quantum Materials Database", "space_group": "Pnma", "cell": {"a": 7.615, "b": 3.787, "c": 5.4}, "sites": [["Y", "4c", 0.1281, 0.25, 0.2109], ["O", "4c", 0.3607, 0.25, 0.4823], ["F", "4c", 0.3935, 0.25, 0.9838]]}}, "values": {"formation_energy_eV_per_atom": -4.197, "energy_above_hull_meV_per_atom": 13, "cohesive_energy_eV_per_atom": 6.81, "band_gap_eV": 6.01, "gap_is_direct": false, "least_direct_gap_eV": 6.18, "density_g_per_cm3": 5.26, "volume_Å3_per_atom": 13.04, "magnetic_order": "none", "dimensions_of_bonding": 3, "is_polar": false, "nearest_neighbours_Å": {"Y–O": 2.27, "Y–F": 2.37}, "neighbours": {"Y": "4 O (2 at 2.27, 1 at 2.29 and 1 at 2.30 Å) and 4 F (1 at 2.37, 2 at 2.41 and 1 at 2.43 Å) [YO₄F₄ cube]", "O": "4 Y (2 at 2.27, 1 at 2.29 and 1 at 2.30 Å)", "F": "4 Y (1 at 2.37, 2 at 2.41 and 1 at 2.43 Å)"}, "shortest_distances_of_other_pairs_Å": {"Y–Y": 3.56}, "lowest_mixture_of_other_formulas": [{"formula": "Y7O6F9", "space_group": "C2", "share_of_atoms": 0.815, "formation_energy_eV_per_atom": -4.252, "structure_is_from": "the Materials Project"}, {"formula": "Y2O3", "space_group": "Ia-3", "share_of_atoms": 0.185, "formation_energy_eV_per_atom": -3.871, "structure_is_from": "the Materials Project"}], "energy_above_that_mixture_meV_per_atom": -15}, "measured": ["Measured on YOF (R-3m): band gap 7.2 eV (powder).", "Measured on YOF (phase not stated): density 5.18 g/cm³.", "Measured on YOF (rhombohedral, R-3m): density 5.23 g/cm³ (powder, X-ray density, X-ray diffraction).", "Measured on YOF (R-3m): formation enthalpy -1235 kJ/mol (powder, 298 K, oxide melt drop solution calorimetry).", "Measured on YOF (R-3m): volume 13.10 Å³/atom (diffraction)."], "notes_on_the_results": {"notes": ["Through its 4 O and 4 F, Y shares edges with 12 Y.", "The crystal lies 13 meV per atom above another structure of this formula, a measured one (COD 2106385) in space group R-3m. That structure has a formation energy of −4.209 eV per atom and 13.1 Å³ per atom, and is listed with 6 atoms in its primitive cell. On its own mesh of k-points, that structure's gap is 5.6 eV in r²SCAN.", "No moments survive from a start with parallel spins.", "The band gap is indirect, from a point near k = (0, 0, 0.13) to a point near k = (0, 0.46, 0). The least direct gap lies at a point near k = (0, 0.46, 0.4). Here k is in the reciprocal axes of the conventional cell."]}, "run_times": {"relaxation_and_ground_state": ["The learned potential PET-MAD, first guess at the structure, which DFT may not use (12 atoms): 11 s on 4 vCPUs (Intel Xeon).", "r²SCAN single point, 2 runs (12 atoms): 10 s (60 k-points, spin-polarised) and 10 s (240 k-points) on 4 vCPUs (AMD EPYC).", "r²SCAN relaxation (12 atoms, 60 k-points, 5 steps): 10 s on 4 vCPUs (AMD EPYC).", "r²SCAN single point with band energies, 3 runs (12 atoms, 60 k-points): from 6 s (bands at 26 k-points) to 11 s (bands at 89 k-points) on 4 vCPUs (AMD EPYC), summing to 24 s.", "Together these used 4.3 vCPU-minutes."]}}